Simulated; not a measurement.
{"formula": "BaPd(IO3)4", "space_group": "P1", "property": "the band gap in LAK, TASK, mTASK or HLE17, semilocal stand-ins for a hybrid", "method": {"name": "a meta-GGA made for gaps, starting from the crystal as relaxed in r²SCAN", "program": "VASP 6.6.1", "settings": {"functional": "HLE17"}, "run_in": "HLE17", "in_general": "Each meta-GGA is self-consistent on the ground state's structure and magnetic order, without spin–orbit coupling. Against measured gaps, our mean signed errors for s–p semiconductors and for insulators over 4.5 eV were: TASK +0.1 and −0.5 eV, mTASK +0.4 and +0.5, LAK −0.2 and −2.4, HLE17 −0.3 and −1.7, and r²SCAN −0.6 and −2.5. All were low for oxides with empty d shells, and TASK averaged −0.7 in oxides and fluorides. VASP gives the levels, and our own scripts find the band edges. Any check in GPAW calls Libxc through a wrapper of our own for LAK and HLE17, and makes some of its PAW files afresh.", "caveats": ["HLE17's authors scaled its exchange and correlation empirically, partly to match semiconductors' measured band gaps, and this crystal may have been among those used."]}, "values": {"band_gap_in_HLE17_in_eV": 2.14, "excess_of_the_least_direct_gap_over_the_band_gap_in_HLE17_in_eV": 0.03}, "structure": {"cell": {"a": 5.835, "b": 7.374, "c": 8.109, "alpha": 105.35, "beta": 94.36, "gamma": 112.66}, "sites": [["Ba", "1a", 0.0008, 0.0003, 0.0003], ["Pd", "1a", 0.2191, 0.9977, 0.4747], ["I", "1a", 0.3011, 0.6928, 0.6898], ["I", "1a", 0.3075, 0.6432, 0.1739], ["I", "1a", 0.6111, 0.3441, 0.848], ["I", "1a", 0.6823, 0.308, 0.3425], ["O", "1a", 0.0326, 0.3955, 0.0943], ["O", "1a", 0.0801, 0.7809, 0.5928], ["O", "1a", 0.111, 0.7894, 0.2356], ["O", "1a", 0.1692, 0.697, 0.8862], ["O", "1a", 0.2919, 0.2109, 0.7066], ["O", "1a", 0.3401, 0.2131, 0.3528], ["O", "1a", 0.424, 0.6436, 0.3865], ["O", "1a", 0.483, 0.3109, 0.0417], ["O", "1a", 0.5765, 0.9396, 0.774], ["O", "1a", 0.6306, 0.6018, 0.8781], ["O", "1a", 0.688, 0.0639, 0.2283], ["O", "1a", 0.8121, 0.3393, 0.5637]], "relaxed_in": "r²SCAN", "starting_structure": "a measured one from the Crystallography Open Database"}, "notes_on_the_results": {"notes": ["Band gap in HLE17, by VASP, on the structure that r²SCAN gave: 2.14 eV, indirect, from the zone-boundary point k = (0, 0, 0.5) to the zone-boundary point k = (0.5, 0, −0.5). The least direct gap is 2.17 eV, at the zone-boundary point k = (0.5, 0, −0.5). Here k is in the reciprocal axes of the conventional cell.", "Band gap in r²SCAN itself, by our DFT code in the ground state: 2.35 eV, indirect, from the zone-boundary point k = (0, 0, 0.5) to the zone-boundary point k = (0.5, 0, −0.5)."]}, "run_times": {"this_calculation": ["VASP, HLE17 ground state and band-edge search (18 atoms, 36 k-points): 12 min on 16 vCPUs (AMD EPYC)."]}}